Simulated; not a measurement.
{"formula": "V2Pd9In", "space_group": "P4/mmm", "property": "plasma frequency and Fermi velocity", "method": {"name": "r²SCAN", "program": "The DFT code and BoltzTraP2 26.3.1", "known_error": "In our tests on 28 metals, its plasma frequencies missed the measured ones by 13% in the median and were mostly too high, most of all in the magnets Fe and FeSn, at 1.7 and 2.6 times the measured."}, "notes": ["BoltzTraP2 interpolated the bands from 400 irreducible k-points. The sums over the Fermi surface are at 300 K, without spin–orbit coupling. The plasma frequency is Drude's, unscreened. All electrons are taken to have one mean free path λ, which isn't calculated. Correlations that make electrons heavier are left out.", "These are the figures of the magnetic order that is given, and can change much with that order.", "The remaining notes are on the crystal's structure and ground state.", "r²SCAN can give a metal moments that are too large, or that the real one lacks, and can choose the wrong order."], "structure": {"cell": {"a": 3.904, "c": 11.825}, "sites": [["V", "2g", 0, 0, 0.3326], ["Pd", "1c", 0.5, 0.5, 0], ["Pd", "2e", 0, 0.5, 0.5], ["Pd", "2h", 0.5, 0.5, 0.3381], ["Pd", "4i", 0, 0.5, 0.1769], ["In", "1a", 0, 0, 0]], "relaxed_in": "r²SCAN", "starting_structure": "a calculated one from the Alexandria database"}, "values": {"plasma_frequency_eV": 3.09, "rms_fermi_velocity_1e5_m_per_s": 3.26, "resistivity_times_mean_free_path_1e-16_ohm_m2": 18.8, "lowest_plasma_frequency_eV": 1.4, "highest_plasma_frequency_eV": 3.66, "resistivity_times_mean_free_path_along_best_axis_1e-16_ohm_m2": 13.8, "resistivity_times_mean_free_path_along_worst_axis_1e-16_ohm_m2": 69.4}, "ground_state": {"method": "r²SCAN", "program": "dft", "energy_above_hull_meV_per_atom": 2, "magnetic_order": "antiferromagnetic"}, "notes_on_the_results": {"notes": ["The plasma frequency is 3.66 eV in the ab plane and 1.40 along c, with a root mean square of 3.09. On their own k-mesh, these sums have 0.52 states per eV and atom at the Fermi level.", "The resistivity times λ is 13.8 × 10⁻¹⁶ Ω m² in the ab plane and 69.4 along c, with a harmonic mean of 18.8."]}, "run_times": {"this_property": ["r²SCAN single point with band energies, 11 runs (24 atoms, 294 k-points, spin-polarised): from 58 s (bands at 30 k-points) to 4.0 min (bands at 160 k-points) on 16 vCPUs, summing to 23 min.", "BoltzTraP2, band interpolation and Boltzmann transport, 4 runs (24 atoms, 32 bands): from 6 s (30 irreducible k-points) to 8 s (164 irreducible k-points) on 4 vCPUs (AMD EPYC), summing to 27 s.", "Together these used 6.2 vCPU-hours."]}}